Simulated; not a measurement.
{"formula": "Cs2AgBiBr6", "space_group": "Fm-3m", "property": "the electronic and static permittivities, Born charges and optical vibrations at Γ", "method": {"name": "the dielectric response, starting from the crystal as relaxed in B3LYP", "program": "our DFT code", "run_in": "B3LYP", "by_quantity": ["birefringence: B3LYP, of the electrons alone, at long wavelengths; in size", "refractive index: B3LYP, of the electrons alone, at long wavelengths"], "in_general": "Perturbation theory gives the electronic permittivity and, except in most magnets, the Born charges. Where it can't take the ground state's functional, another stands in. Harmonic vibrations give the ions' part. Against measurements, r²SCAN's electronic permittivity was typically 5% off (HSE06's 2%), at worst 31% high or 66% low, and the top frequency 3%. Across 120 crystals, r²SCAN's static permittivity was typically 4% off below 20, and 21% above. Our DFT code gives the electrons' response and force constants. A repeat uses VASP. Our own scripts take slopes where runs give only forces or Berry phases, impose symmetry and sum rules, find the modes, and apply Gonze and Lee's formulas.", "caveats": ["Our DFT code calculated the response to a field and the vibrations at Γ by perturbation theory in B3LYP, for the relaxed crystal. The force constants come from a coarser k-mesh than usual, and are corrected by the change that r²SCAN shows between the two. The field's k-mesh was a little too coarse. So the response is corrected by two thirds of the change that r²SCAN shows from that mesh to a converged one, since HSE06's electronic permittivity changed by about that share in our tests."]}, "caution": "Some of these results are doubtful; see the notes after them.", "values": {"electronic_permittivity": 3.96, "static_permittivity": null, "refractive_index": 1.991, "birefringence": 0, "lowest_optical_vibration_at_Γ_in_cm⁻¹": -20, "highest_vibration_at_Γ_without_the_longitudinal_shift_in_cm⁻¹": 162, "highest_vibration_at_Γ_with_the_longitudinal_shift_in_cm⁻¹": 162}, "structure": {"cell": {"a": 11.646}, "sites": [["Cs", "8c", 0.25, 0.25, 0.25], ["Ag", "4a", 0, 0, 0], ["Bi", "4b", 0.5, 0.5, 0.5], ["Br", "24e", 0.2514, 0, 0]], "relaxed_in": "B3LYP", "starting_structure": "a calculated one from the Materials Project"}, "notes_on_the_results": {"notes": ["Our DFT code calculated the response to a field and the vibrations at Γ by perturbation theory in B3LYP, for the relaxed crystal. The force constants come from a coarser k-mesh than usual, and are corrected by the change that r²SCAN shows between the two. The field's k-mesh was a little too coarse. So the response is corrected by two thirds of the change that r²SCAN shows from that mesh to a converged one, since HSE06's electronic permittivity changed by about that share in our tests. Uncorrected, its mean is 3.87.", "Electronic permittivity ε∞, with the ions held: 3.96. Well below the gap and above the vibrations, the mean gives a refractive index of 1.991.", "Born charges in e, as means over directions: Cs +1.32, Ag +2.04, Bi +4.74, Br −1.57 (principal values −3.19, −0.76 and −0.76).", "The static permittivity is too unsure to count as a result. A vibration at Γ is imaginary, at 20i cm⁻¹, so in B3LYP the crystal would distort, unless zero-point motion or heat holds it. The ions' response holds only at a minimum. Moving the atoms along the vibration at 20i cm⁻¹ would lower the space group to I4/m, R-3 or C2/m, or further, depending on how its components are combined. As calculated, the static permittivity would be 21.9.", "Optical vibrations at Γ, without the longitudinal shift, in cm⁻¹: 20i (×3), 26* (×3), 28 (×3), 37 (×3), 44* (×3), 65 (×3), 78* (×3), 116 (×2), 118* (×3), 162. Those marked * are infrared-active. The lowest one's kinetic energy is 100% Br, and the highest one's 100% Br. With the field that a long polar wave brings, the polar vibrations reach 160 cm⁻¹ at most, so the highest frequency is still the 162 of one that isn't polar."], "on_the_method": {"caveats": ["The static permittivity is too unsure to count as a result. A vibration at Γ is imaginary, at 20i cm⁻¹, so in B3LYP the crystal would distort, unless zero-point motion or heat holds it."]}}, "run_times": {"this_calculation": ["Our DFT code, B3LYP DFPT Γ-point phonons with their ground state (10 atoms, 3×3×3 k-mesh): 4.2 min on 32 vCPUs (AMD EPYC).", "Our DFT code, r²SCAN DFPT Γ-point phonons with their ground state, 2 runs (10 atoms): 52 s (3×3×3 k-mesh) and 3.3 min (4×4×4 k-mesh) on 16 vCPUs (Intel Xeon).", "Our DFT code, B3LYP single point (10 atoms, 16 k-points): 12 s on 16 vCPUs (AMD EPYC).", "Our DFT code, B3LYP DFPT permittivity and Born charges with their ground state (10 atoms, 16 k-points): 43 s on 32 vCPUs (AMD EPYC).", "Our DFT code, r²SCAN DFPT permittivity and Born charges with their ground state (10 atoms, 16 k-points): 23 s on 4 vCPUs (AMD EPYC).", "Our DFT code, r²SCAN DFPT permittivity and Born charges with their ground state (10 atoms, 4×4×4 k-mesh, 4×4×4 k-mesh for the field's response in a reduced basis): 58 s on 16 vCPUs (AMD EPYC).", "Together these used 4.1 vCPU-hours."]}}